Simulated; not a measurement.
{"formula": "Sr2GaRhO5", "space_group": "Cmc2_1", "property": "effective masses", "method": {"name": "r²SCAN without spin–orbit coupling or phonons, as the bare bands' conductivity masses, averaged over each edge's carriers at 300 K", "program": "The DFT code and BoltzTraP2 26.3.1"}, "notes": ["A carrier's mass is the harmonic mean over directions.", "The distance to the next band is the least at one k-point, among the states within 0.1 eV of the edge.", "Coordinates of k are in the reciprocal axes of the conventional cell.", "The remaining notes are on the crystal's structure and ground state.", "In our tests on compounds of Rh, Ir, Pd, Pt or Au with oxygen or a halogen, the gap in r²SCAN was typically 30 to 50% narrower than HSE06's, which may itself be too wide."], "caution": "Some of these results are doubtful; see the notes after them.", "structure": {"cell": {"a": 3.309, "b": 13.297, "c": 10.473}, "sites": [["Sr", "4a", 0, 0.1047, 0], ["Sr", "4a", 0, 0.1464, 0.3796], ["Ga", "4a", 0, 0.4719, 0.229], ["Rh", "4a", 0, 0.2128, 0.6626], ["O", "4a", 0, 0.0589, 0.6473], ["O", "4a", 0, 0.2814, 0.0399], ["O", "4a", 0, 0.3177, 0.2811], ["O", "4a", 0, 0.3775, 0.6805], ["O", "4a", 0, 0.4936, 0.8974]], "relaxed_in": "r²SCAN", "starting_structure": "a calculated one from the Alexandria database"}, "values": {"electron_mass_mₑ": 1.0, "electron_masses_by_direction_mₑ": {"along b": 0.45, "along a": 2.6, "along c": 3.7}, "electron_density_of_states_mass_mₑ": 1.6, "effective_density_of_conduction_states_at_300_K_per_cm3": 5e+19, "conduction_bottom_at": "Γ", "distance_to_the_next_conduction_band_eV": 0.0, "hole_mass_mₑ": 5.6, "hole_masses_by_direction_mₑ": {"along a": 2.7, "along c": 9.1, "along b": 18}, "hole_density_of_states_mass_mₑ": 7.5, "effective_density_of_valence_states_at_300_K_per_cm3": 5.2e+20, "valence_top_at": "zone-boundary point k = (0.5, 0.5, 0)", "distance_to_the_next_valence_band_eV": 0.0}, "ground_state": {"method": "r²SCAN", "program": "dft", "energy_above_hull_meV_per_atom": 46, "magnetic_order": "none"}, "notes_on_the_results": {"notes": ["The gap of these bands, 1.61 eV, is well under HSE06's with spin–orbit coupling, 3.04, but HSE06 can overstate the gaps of such compounds, so either may be the nearer."], "on_the_method": {"known_error": "We have no test on bands as narrow as its holes', whose masses depend strongly on the functional, and whose real carriers often hop as small polarons."}}, "run_times": {"this_property": ["r²SCAN single point with band energies, 6 runs (18 atoms, 81 k-points): from 14 s (bands at 54 k-points) to 34 s (bands at 320 k-points) on 16 vCPUs (AMD EPYC), summing to 2.5 min.", "BoltzTraP2, band interpolation and Boltzmann transport (18 atoms, 8 bands, 654 irreducible k-points): 24 s on 4 vCPUs (AMD EPYC).", "Together these used 42 vCPU-minutes."]}}